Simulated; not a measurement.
{"material": "ZrO2 with Te on 12.5% of the cation sites, stress-free", "wanted": "its permittivity, stiffness and piezoelectric constants", "series": ["ZrO2 with 4 X on cation sites, in a cell of 32 formula units, stress-free: the element X changes", "Fluorite oxides with 4 Te on cation sites, in a cell of 32 formula units, stress-free: the host changes", "ZrO2 with n Te on cation sites, in a cell of 32 formula units, stress-free: the number n changes"], "method": "Plane-wave PAW DFT in our DFT code, at 0 K, in a neutral periodic cell of 32 formula units, Zr28Te4O64, with a smooth cutoff centred at 570 eV (510 in HSE06). Structures were searched with the learned potential PET-MAD, and relaxed on the forces of r²SCAN+rVV10. The cations are in one fixed quasi-random arrangement. The search for the tetragonal phase leans against forms in which Hf and Zr lose their eighth bond, so such a form can lie lower. The cell's edges are relaxed and its angles held, but for the monoclinic one. Values in r²SCAN, PBEsol, LDA and HSE06 are each relaxed again in that functional, on its own lattice. Gaps are between the last filled and the first empty level on four k-points that include Γ, after a search for lower electronic states. Optical permittivities and Born charges are by perturbation theory, on k-points that our DFT code refines. The ions' harmonic response, the stiffness and the Berry phases are by finite differences on the k-point (¼, ¼, ¼), and in HSE06 on those four points.", "definitions": "Permittivities are relative and at fixed strain, stiffnesses are at fixed field, and piezoelectric constants are the proper ones. All are those of one domain, with no part from moving walls, hopping defects or a change of phase. Axes 1, 2 and 3 are x, y and z, which lie along or near each cell's a, b and c. In the polar phase a is the long axis, and c points along the polarisation as counted from the fluorite structure. The tetragonal phase has a cell like the fluorite's, and its fourfold axis is that of its largest shift, which is usually a. d33f is along c, with the plane across it clamped. A mean is a third of the trace. The effective polar frequency is that at which one vibration with all the Born charges' strength would give the ions' part of the permittivity. The shifts are means along axis 3, for a field or a strain along it, and linearity is tested only there. Coordinations are Hoppe's effective ones.", "known_errors": ["Mean errors of r²SCAN+rVV10 against measurements at room temperature, with marks that were set beforehand: monoclinic and polar fluorites' static permittivity, 17% on 4 values (mark 25%); bulk yttria-stabilised zirconia's static permittivity, 21% on 4 values (mark 20%) and 44% on 1 change with doping, which misses; doped tetragonal and cubic films' static permittivity, 41% on 6 values (mark 25%), which misses; yttria-stabilised zirconia's optical permittivity, 9% on 1 value (mark 10%).", "For HfO2 and its alloys alone, the sizes were off by these amounts: static permittivity −31 to +145% (8 values).", "For ZrO2 and its alloys alone, the sizes were off by these amounts: static permittivity −11 to +27% (6 values); optical permittivity +9% (1 value).", "Laboratories differ by up to about half on these permittivities. Stiffnesses, piezoelectric constants, strained films and uncompensated vacancies weren't checked against measurements.", "Against denser k-meshes, in one or two doped cells, the semilocal permittivities, stiffnesses and e33 moved by 0.2% at most, and the shears' e by under 2%, but the one k-point splits tetragonal HfO2's two equal principal values by up to 6%.", "In 16 polar cells VASP, along our DFT code's patterns of shifts, differed on average by 2.9% in the ions' part of ε33, 3.7% in e33 and 0.6% in C33.", "In 3 doped hafnias, the standard deviation between two or three quasi-random arrangements was 0 to 2% in the monoclinic phase's mean static permittivity, 1 to 5% in the polar one's, 18 to 39% in the tetragonal one's and 7 to 43% in e33.", "In 5 doped zirconias, the standard deviation between two or three quasi-random arrangements was 0 to 1% in the monoclinic phase's mean static permittivity, 1 to 10% in the polar one's, 2 to 7% in the tetragonal one's and 3 to 32% in e33."], "doubts": ["Some of these results are doubtful; see the notes after them."], "phases": {"polar orthorhombic (Pca2₁)": {"mean_static_permittivity": {"r²SCAN+rVV10": 29.4, "r²SCAN": 30.3, "PBEsol": 30.3, "LDA": 28.1, "HSE06": 28.8}, "static_permittivity_11_22_33": {"r²SCAN+rVV10": [31.1, 30.0, 27.0], "r²SCAN": [32.1, 31.0, 27.9], "PBEsol": [30.5, 32.4, 28.1], "LDA": [27.9, 30.2, 26.1], "HSE06": [30.5, 29.3, 26.6]}, "mean_optical_permittivity": {"r²SCAN+rVV10": 5.31, "r²SCAN": 5.27, "PBEsol": 5.84, "LDA": 5.83, "HSE06": 4.89}, "e33_C_per_m2": {"r²SCAN+rVV10": -0.86, "r²SCAN": -0.71, "PBEsol": -0.88, "LDA": -1.1, "HSE06": -0.69}, "e31_C_per_m2": {"r²SCAN+rVV10": -1.55, "r²SCAN": -1.76, "PBEsol": -1.5, "LDA": -1.26, "HSE06": -1.81}, "e32_C_per_m2": {"r²SCAN+rVV10": -1.2, "r²SCAN": -1.19, "PBEsol": -1.28, "LDA": -1.27, "HSE06": -1.17}, "e15_C_per_m2": {"r²SCAN+rVV10": -0.48, "r²SCAN": -0.57, "PBEsol": -0.4, "LDA": -0.32, "HSE06": -0.63}, "e24_C_per_m2": {"r²SCAN+rVV10": 0.76, "r²SCAN": 0.78, "PBEsol": 0.69, "LDA": 0.67, "HSE06": 0.7}, "d33_pm_per_V": {"r²SCAN+rVV10": -0.8, "r²SCAN": -0.2, "PBEsol": -0.8, "LDA": -1.7, "HSE06": -0.1}, "d31_pm_per_V": {"r²SCAN+rVV10": -3.5, "r²SCAN": -4.8, "PBEsol": -3.3, "LDA": -1.9, "HSE06": -5.1}, "d32_pm_per_V": {"r²SCAN+rVV10": -1.8, "r²SCAN": -1.6, "PBEsol": -2.1, "LDA": -2.1, "HSE06": -1.5}, "d15_pm_per_V": {"r²SCAN+rVV10": -5.5, "r²SCAN": -7.0, "PBEsol": -4.9, "LDA": -3.6, "HSE06": -7.9}, "d24_pm_per_V": {"r²SCAN+rVV10": 8.8, "r²SCAN": 9.2, "PBEsol": 8.5, "LDA": 7.7, "HSE06": 8.0}, "d33f_pm_per_V": {"r²SCAN+rVV10": -2.55, "r²SCAN": -2.13, "PBEsol": -2.65, "LDA": -3.19, "HSE06": -1.99}, "C11_C22_C33_GPa": {"r²SCAN+rVV10": [342, 333, 336], "r²SCAN": [321, 325, 335], "PBEsol": [334, 332, 331], "LDA": [366, 351, 344], "HSE06": [316, 332, 345]}, "C23_C13_C12_GPa": {"r²SCAN+rVV10": [118, 109, 147], "r²SCAN": [113, 100, 134], "PBEsol": [119, 110, 144], "LDA": [128, 125, 162], "HSE06": [111, 95, 128]}, "C44_C55_C66_GPa": {"r²SCAN+rVV10": [87, 89, 109], "r²SCAN": [85, 83, 103], "PBEsol": [81, 84, 104], "LDA": [87, 93, 115], "HSE06": [88, 82, 103]}, "Hill_bulk_and_shear_moduli_GPa": {"r²SCAN+rVV10": [195, 99], "r²SCAN": [186, 96], "PBEsol": [193, 95], "LDA": [210, 101], "HSE06": [184, 98]}, "gap_eV": {"r²SCAN+rVV10": 3.33, "r²SCAN": 3.37, "PBEsol": 2.98, "LDA": 2.94, "HSE06": 4.22}, "lattice_constants_A": {"r²SCAN+rVV10": [5.326, 5.089, 5.094], "r²SCAN": [5.341, 5.103, 5.111], "PBEsol": [5.308, 5.081, 5.085], "LDA": [5.263, 5.046, 5.045], "HSE06": [5.323, 5.089, 5.098]}, "what_explains_them_in_r²SCAN+rVV10": {"volume_per_cation_site_A3": 34.52, "density_g_per_cm3": 6.146, "by_element": {"Te": {"coordination": 4.5, "bond_A": 2.058, "bader_charge_e": 2.47, "mean_born_charge_e": 5.53, "shift_against_O_pm_per_MV_per_cm": 0.73, "shift_against_O_pm_per_percent_of_strain": -1.12}, "Zr": {"coordination": 6.7, "bond_A": 2.15, "bader_charge_e": 2.69, "mean_born_charge_e": 5.43, "shift_against_O_pm_per_MV_per_cm": 0.87, "shift_against_O_pm_per_percent_of_strain": -0.85}, "O": {"coordination": 3.3, "bond_A": 2.14, "bader_charge_e": -1.33, "mean_born_charge_e": -2.72}}, "largest_shear_stress_that_the_held_shape_leaves_GPa": 0.8, "anions'_mean_polar_shift_A": 0.268, "effective_polar_frequency_per_cm": 281, "ions'_part_of_the_permittivity_33": {"linear": 21.9, "between fields of ±1 MV/cm": 21.9}, "with_the_ions_clamped": {"e33_C_per_m2": 0.64, "C33_GPa": 400}, "ions'_part_of_e33_C_per_m2": {"linear": -1.5, "between strains of ±0.5%": -1.51}}}, "tetragonal (P4₂/nmc)": {"mean_static_permittivity": {"r²SCAN+rVV10": 59.4, "r²SCAN": 48.7, "PBEsol": 56.1, "LDA": 42.0, "HSE06": 48.3}, "static_permittivity's_principal_values": {"r²SCAN+rVV10": [21.3, 59.1, 97.7], "r²SCAN": [21.3, 56.4, 68.6], "PBEsol": [24.0, 62.5, 81.8], "LDA": [29.1, 45.3, 51.8], "HSE06": [25.4, 37.9, 81.6]}, "mean_optical_permittivity": {"r²SCAN+rVV10": 5.28, "r²SCAN": 5.2, "PBEsol": 5.88, "LDA": 5.93, "HSE06": 4.77}, "gap_eV": {"r²SCAN+rVV10": 3.48, "r²SCAN": 3.54, "PBEsol": 3.11, "LDA": 3.08, "HSE06": 4.48}, "lattice_constants_A": {"r²SCAN+rVV10": [5.258, 5.139, 5.129], "r²SCAN": [5.296, 5.157, 5.147], "PBEsol": [5.224, 5.119, 5.113], "LDA": [5.142, 5.076, 5.069], "HSE06": [5.292, 5.153, 5.15]}, "share_of_Hf_and_Zr_with_eight_bonds_of_those_that_vacancies_allow": {"r²SCAN+rVV10": 0.79, "r²SCAN": 0.54, "PBEsol": 0.82, "LDA": 0.79, "HSE06": 0.29}, "no_value": {"r²SCAN+rVV10": "It's unstable against some strain, so nothing that rests on its stiffness is given."}, "what_explains_them_in_r²SCAN+rVV10": {"volume_per_cation_site_A3": 34.65, "density_g_per_cm3": 6.123, "by_element": {"Te": {"coordination": 4.1, "bond_A": 2.031, "bader_charge_e": 2.47, "mean_born_charge_e": 5.29, "shift_against_O_pm_per_MV_per_cm": 1.53}, "Zr": {"coordination": 6.4, "bond_A": 2.147, "bader_charge_e": 2.69, "mean_born_charge_e": 5.47, "shift_against_O_pm_per_MV_per_cm": 2.64}, "O": {"coordination": 3.1, "bond_A": 2.136, "bader_charge_e": -1.33, "mean_born_charge_e": -2.72}}, "largest_shear_stress_that_the_held_shape_leaves_GPa": 0.5, "anions'_mean_tetragonal_shift_along_a_b_c_A": [0.28, 0.0, 0.02], "effective_polar_frequency_per_cm": 186, "ions'_part_of_the_permittivity_33": {"linear": 59.8, "between fields of ±1 MV/cm": 58.6}}}, "monoclinic (P2₁/c)": {"mean_static_permittivity": {"r²SCAN+rVV10": 23.8, "r²SCAN": 24.5, "PBEsol": 24.6, "LDA": 23.3, "HSE06": 24.9}, "static_permittivity's_principal_values": {"r²SCAN+rVV10": [19.3, 24.5, 27.5], "r²SCAN": [19.6, 24.9, 29.0], "PBEsol": [20.7, 25.5, 27.5], "LDA": [19.8, 24.0, 26.1], "HSE06": [18.8, 23.8, 32.2]}, "mean_optical_permittivity": {"r²SCAN+rVV10": 5.12, "r²SCAN": 5.08, "PBEsol": 5.61, "LDA": 5.61, "HSE06": 4.7}, "Hill_bulk_and_shear_moduli_GPa": {"r²SCAN+rVV10": [192, 83]}, "gap_eV": {"r²SCAN+rVV10": 3.05, "r²SCAN": 3.11, "PBEsol": 2.75, "LDA": 2.7, "HSE06": 3.96}, "lattice_constants_A": {"r²SCAN+rVV10": [5.377, 5.178, 5.222], "r²SCAN": [5.398, 5.196, 5.225], "PBEsol": [5.363, 5.17, 5.211], "LDA": [5.318, 5.131, 5.176], "HSE06": [5.381, 5.188, 5.206]}, "what_explains_them_in_r²SCAN+rVV10": {"angles_deg": [90.0, 90.0, 99.0], "volume_per_cation_site_A3": 35.9, "density_g_per_cm3": 5.911, "by_element": {"Te": {"coordination": 4.2, "bond_A": 2.036, "bader_charge_e": 2.49, "mean_born_charge_e": 5.54, "shift_against_O_pm_per_MV_per_cm": 1.19}, "Zr": {"coordination": 6.7, "bond_A": 2.147, "bader_charge_e": 2.68, "mean_born_charge_e": 5.37, "shift_against_O_pm_per_MV_per_cm": 0.63}, "O": {"coordination": 3.3, "bond_A": 2.139, "bader_charge_e": -1.33, "mean_born_charge_e": -2.69}}, "effective_polar_frequency_per_cm": 314, "ions'_part_of_the_permittivity_33": {"linear": 21.8, "between fields of ±1 MV/cm": 21.8}}}}, "changes": {"from": "ZrO2, stress-free", "the polar phase's mean static permittivity": {"r²SCAN+rVV10": 4.4, "r²SCAN": 4.5, "PBEsol": 3.9, "LDA": 3.6, "HSE06": 4.0, "methods_agree_on_the_sign": "yes"}, "the polar phase's e33, in C/m²": {"r²SCAN+rVV10": 0.8, "r²SCAN": 0.77, "PBEsol": 0.68, "LDA": 0.68, "HSE06": 0.72, "methods_agree_on_the_sign": "yes"}, "the polar phase's d33 with its plane clamped, in pm/V": {"r²SCAN+rVV10": 1.88, "r²SCAN": 1.77, "PBEsol": 1.64, "LDA": 1.57, "HSE06": 1.57, "methods_agree_on_the_sign": "yes"}, "the tetragonal phase's mean static permittivity": {"r²SCAN+rVV10": 10.7, "r²SCAN": -8.1, "PBEsol": 4.6, "LDA": 1.8, "HSE06": -4.0, "methods_agree_on_the_sign": "no"}, "the monoclinic phase's mean static permittivity": {"r²SCAN+rVV10": 4.0, "r²SCAN": 4.4, "PBEsol": 4.0, "LDA": 3.8, "HSE06": 5.7, "methods_agree_on_the_sign": "yes"}}, "r²SCAN+rVV10_structure_of_the_polar_phase": {"cell_A": [[10.653, 0.0, 0.0], [0.0, 10.178, 0.0], [0.0, 0.0, 10.189]], "fractional_positions": {"Te": "0.9777 0.0085 0.9906; 0.7719 0.5073 0.7445; 0.4836 0.5030 0.4865; 0.5249 0.2388 0.2471", "Zr": "0.9836 0.9919 0.5034; 0.0192 0.7617 0.7520; 0.0168 0.7580 0.2488; 0.9848 0.4851 0.0024; 0.9895 0.4909 0.4992; 0.0204 0.2641 0.7515; 0.0121 0.2567 0.2540; 0.7593 0.9865 0.7497; 0.7684 0.9830 0.2498; 0.7343 0.7558 0.0036; 0.7344 0.7639 0.4971; 0.7679 0.4931 0.2535; 0.7358 0.2649 0.9960; 0.7368 0.2633 0.5070; 0.4816 0.9857 0.9972; 0.4829 0.9902 0.5021; 0.5085 0.7560 0.7491; 0.5192 0.7639 0.2479; 0.4827 0.4860 0.0083; 0.5126 0.2585 0.7497; 0.2651 0.9918 0.7505; 0.2636 0.9873 0.2499; 0.2352 0.7539 0.0003; 0.2315 0.7595 0.5011; 0.2678 0.4877 0.7516; 0.2576 0.4875 0.2498; 0.2375 0.2578 0.0010; 0.2331 0.2576 0.5040", "O": "0.8614 0.8543 0.8752; 0.8832 0.8556 0.6267; 0.8669 0.8595 0.3805; 0.8671 0.8352 0.1376; 0.9377 0.5881 0.8157; 0.8119 0.5901 0.5751; 0.9317 0.5923 0.3242; 0.8134 0.5814 0.0569; 0.8839 0.3333 0.8867; 0.8902 0.3599 0.6258; 0.8690 0.3530 0.3782; 0.8837 0.3579 0.1320; 0.9372 0.0843 0.8196; 0.8168 0.0920 0.5756; 0.9320 0.0870 0.3179; 0.8157 0.0877 0.0657; 0.6106 0.8865 0.8746; 0.6318 0.8938 0.6233; 0.6191 0.8983 0.3745; 0.6313 0.8961 0.1234; 0.6862 0.6704 0.8007; 0.5626 0.6698 0.5528; 0.6882 0.6701 0.3131; 0.5677 0.6576 0.0698; 0.6019 0.3754 0.8909; 0.6423 0.3786 0.6406; 0.6388 0.4210 0.3913; 0.6362 0.3915 0.1316; 0.6822 0.1495 0.8285; 0.5654 0.1579 0.5645; 0.6871 0.1627 0.3159; 0.5656 0.1548 0.0811; 0.3656 0.8534 0.8743; 0.3828 0.8565 0.6261; 0.3663 0.8519 0.3743; 0.3889 0.8540 0.1220; 0.4373 0.5874 0.8220; 0.3162 0.5949 0.5749; 0.4387 0.5895 0.3208; 0.3175 0.5895 0.0759; 0.3633 0.3591 0.8816; 0.3651 0.3328 0.6404; 0.3460 0.3724 0.3863; 0.3783 0.3518 0.1276; 0.4325 0.0877 0.8197; 0.3135 0.0820 0.5603; 0.4395 0.0766 0.3088; 0.3127 0.0850 0.0661; 0.1225 0.8940 0.8733; 0.1322 0.8943 0.6259; 0.1138 0.8928 0.3776; 0.1473 0.8748 0.1353; 0.1830 0.6582 0.8206; 0.0637 0.6614 0.5721; 0.1812 0.6530 0.3284; 0.0658 0.6531 0.0723; 0.1207 0.3965 0.8750; 0.1316 0.3978 0.6250; 0.1087 0.3889 0.3751; 0.1316 0.3894 0.1263; 0.1841 0.1603 0.8176; 0.0648 0.1598 0.5703; 0.1837 0.1575 0.3134; 0.0602 0.1686 0.0578"}}, "notes_on_the_results": {"doubts": ["In r²SCAN+rVV10, r²SCAN, LDA and HSE06 the tetragonal cell has distorted with the cell's own period, and only 29 to 79% of the Hf and Zr that could have eight bonds keep them. That can halve its permittivity.", "In r²SCAN+rVV10 the tetragonal cell would deform if it were wholly free, so its permittivity is only that of a held cell. The other methods weren't tested for that.", "The tetragonal phase's atoms moved further after its cell was relaxed, which leaves a stress of 1.0 GPa in LDA."]}, "run_times": ["one phase's search with PET-MAD, and its r²SCAN+rVV10 relaxations in our DFT code, 6 runs (96 atoms): 202 to 972 s each on 8 vCPUs (AMD EPYC).", "r²SCAN+rVV10 relaxations and responses to fields and strains, for 3 phases, in our DFT code (96 atoms): 4,664 s on 16 vCPUs (AMD EPYC).", "the phases relaxed again in r²SCAN, in our DFT code, with steps from PET-MAD (96 atoms): 189 s on 8 vCPUs (AMD EPYC).", "r²SCAN relaxations and responses to fields and strains, for 3 phases, in our DFT code (96 atoms): 2,122 s on 16 vCPUs (AMD EPYC).", "the phases relaxed again in PBEsol, in our DFT code, with steps from PET-MAD (96 atoms): 188 s on 8 vCPUs (AMD EPYC).", "PBEsol relaxations and responses to fields and strains, for 3 phases, in our DFT code (96 atoms): 1,891 s on 16 vCPUs (Intel Xeon).", "the phases relaxed again in LDA, in our DFT code, with steps from PET-MAD (96 atoms): 284 s on 8 vCPUs (AMD EPYC).", "LDA relaxations and responses to fields and strains, for 3 phases, in our DFT code (96 atoms): 1,222 s on 16 vCPUs (AMD EPYC).", "HSE06 relaxations and responses to fields and strains, for 3 phases, in our DFT code (96 atoms): 476 s on one H200."]}